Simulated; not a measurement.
{"defect": "S in place of O", "place": "1.4 Å into the amorphous Al₂O₃ from interface 1, monolayer MoS₂ under amorphous Al₂O₃", "stack": "amorphous Al₂O₃ on monolayer MoS₂", "series": ["S on the O site of amorphous Al₂O₃ in a stack of amorphous Al₂O₃ on monolayer MoS₂, by its depth at interface 1, monolayer MoS₂ under amorphous Al₂O₃"], "model": "The clean cell has 210 atoms and is 12.7 × 11.0 Å in the plane. It repeats 6 Å of monolayer MoS₂ and 13 Å of amorphous Al₂O₃, with no vacuum. The periodic stack alternates unstrained monolayer MoS₂ with amorphous Al₂O₃, whose outermost O atoms are 11 Å apart, across van der Waals gaps. The oxide's faces have 2.9 hydroxyl groups per nm². The oxide was melted and quenched alone, between flat walls, on the learned potential NEP89, and then annealed on the learned potential PET-MAD, while a restraint kept the film from polarising along the normal. This one was chosen from 8 that r²SCAN+rVV10 relaxed, by their energies, gaps, built-in fields and odd coordinations. r²SCAN+rVV10 aged it by keeping whichever of 168 local disturbances lowered it, and relaxed its atoms and its period. It is one model of many possible local structures. The disorder of so small a cell leaves a built-in field of about 0.4 V/nm in the film, in HSE06, which shifts its levels with depth.", "method": "Plane-wave PAW DFT in our DFT code, with waves that fade out about a cutoff of 510 eV and end at 561, the one k-point (¼, ¼, ¼) and 0.01 eV of Gaussian smearing. The meta-GGA r²SCAN and the screened hybrid HSE06 each relaxed all the atoms, at a fixed lattice. In this stack r²SCAN has rVV10 and HSE06 has D3(BJ), and the others have no dispersion. In the model that corrects for periodic images, the sheet has its bulk crystal's permittivities over one layer's spacing, and a further 0.6 Å of vacuum, with smoothed edges, parts it from the insulator on each side. That width was fitted to the far atoms' potentials in 58 charged states of such stacks with glasses, and in five with h-BN. The learned potential PET-MAD, which knows no charge, relaxed 46 starts near this site and proposed 12 forms. Rough neutral single points, and then the relaxed states' orbitals, suggested which charges could be stable with the Fermi level between about -0.6 and 3.7 eV on HSE06's scale below. No charge past ±4 was tried, nor past ±2 in a cell that differs from the clean one only by an O atom or an added H. This case is an exception, as its search went on to +6. r²SCAN relaxed the likeliest forms, and some that were built by rule, with the charge +6, +5, +4, +2, +1 or 0. In each charge that it held, it also relaxed any new form among the lowest two that another learned potential found from those forms and 32 or more distortions. That search had two rounds, whose starts and forms are counted together, repeats included. The second had more and other distortions, and handed up to twice as many forms to r²SCAN. There were also starts with the guest bonded to nearby O atoms, as nitrite, sulfite or selenite, and with any H of its own as a proton beside it. In the end, in the model of the images, one Gaussian and its dipole were replaced, unless that gave a lower energy, by three Gaussian charges of either sign, at the defect's centre and 4 Å above and below it, which add up to its own and are fitted to the far atoms' potential. The forms were then ranked again. HSE06 relaxed the lowest of them and further starts, with the charge +6, +5, +4 or 0. Each charge's lowest state was then solved again, in every functional, with a free spin and a search for lower electronic states. A charge counts only if it stays at the defect. Its periodic images are removed by this study's own solution of Komsa and Pasquarello's model, with a Gaussian charge and a fitted dipole between layers of calculated permittivity, lined up at the far atoms. As a check, HSE06 relaxed each state again in a cell of twice the area, without that search. A layer's band edges are calculated apart, in the same functional on a k-mesh, and lined up by the potential at its inner atoms. They are the bulk material's, and lack a thin layer's confinement, though a monolayer's are those of the lone sheet. A crystal's have r²SCAN's shift from spin–orbit coupling, which nothing else has, and a glass's lie in the tails of its bands. No energy has vibrations or temperature.", "known_errors": "Against 10 measured levels of dangling bonds at Si and SiC under SiO₂, HSE06 was 0.58 eV off on average (28% of the gap). That failed our check, as it did no better between like cases than predicting no change. On Si its +1/0 levels were on average 0.31 eV too low (28%), and its 0/−1 levels 0.13 eV too high (12%). On SiC those of a C adatom over a second-layer C, which may not be the measured centre, were 2.01 eV too high (62%). Against 46 measured levels of main-group defects in bulk crystals, placed in the middle of such stacks' channels, HSE06 gave a value for 43, and was 0.13 eV off on average (7% of the gap). That missed our marks, but beat predicting no change between like cases. Against 24 measured levels of transition metals placed likewise, HSE06 was 0.18 eV off on average (13% of the gap). That passed our check. Against 9 measured levels in insulators, which are less surely assigned, HSE06 gave a value for 7, and was 0.54 eV off on average (8% of the insulator's calculated gap), mostly too low. That missed our marks, but beat predicting no change between like cases. Against 36 measured valence offsets at insulators, HSE06 was 0.73 eV off on average (36% of their size), mostly too low. That missed our marks, but beat predicting no change between like cases. HSE06's isotropic hyperfine couplings were a median of 22% from 9 measured ones. That missed our marks, but beat predicting no change between like cases. This stack's HSE06 barrier for holes from MoS₂ into amorphous Al₂O₃, as a mean over its interfaces, is 2.48 eV (75%) under one laboratory's measurement, which was probably on sapphire. A 4×4 k-mesh moved r²SCAN's formation energies of seven defects by up to 0.03 eV (about 1%) in a stack on Si that is 12 Å wide, and a Si vacancy's by 0.18 eV (about 5%) in one of 11 Å. The search for forms had one round unless the method says two, and it can miss a lower one, above all in a glass. After one round, a harder search put some charge over 0.1 eV lower in r²SCAN in 18 of 70 random defects, by 0.55 eV on average (19% of those formation energies) and up to 1.3. After two, a third round did so in 8 of 50 others, by 0.47 eV on average (23% of those formation energies) and up to 1.0. A state with fewer than two unpaired electrons had our DFT code's light search for lower electronic states, and its standard one lowered none of 180 such states. In 139 defects, VASP's r²SCAN levels on the same structures differed by 0.02 eV on average (0.8% of the first layer's HSE06 gap).", "notes": ["In HSE06 these atoms have left their sites in the clean stack, by up to 4.1 Å: in charge +6, S211, Al52, Al91, O127, O131, O159, O173 and O199; in charge +4, Al52, O127, O159 and O199. The energies and levels of such a charge include that rearrangement.", "In HSE06's charge +6 and +4 the stack has rebonded well beyond the defect, and an atom over 5 Å away has moved by over 1 Å. Its energy and levels include that rearrangement.", "In HSE06's charge +6 the whole sheet has slid along the film, as only so small a cell allows. That is in its energy.", "In a cell of twice the area, charge 0 relaxed to other bonds, which is part of its change there.", "In HSE06's charge +6 and +4 the atoms that have moved or rebonded reach nearly or right across the cell, so that form may need its own periodic images. ", "In HSE06 the far atoms' potential fits the model of charge +6 and +4 poorly, so its correction is less sure.", "The defect may have further levels in its own layer's wider gap, since a charge whose orbital lies in the bands of monolayer MoS₂ can't be kept on it here.", "A level within about 1 eV of an edge of amorphous Al₂O₃ may be that of a carrier which the glass traps by itself, beside the defect."], "conventions": "Edges, levels and orbitals count from each functional's own valence edge of monolayer MoS₂, where that layer comes nearest to the defect. A formation energy has the Fermi level there, and exchanges atoms with orthorhombic S₈ and O₂ molecules. A solid element has its r²SCAN structure, a dense k-mesh, and no spin unless it's Cr, Mn, Fe, Co or Ni. Atoms keep their numbers in the clean stack. The near atoms' places count from the defect's centre, with z across the layers. Each is at its periodic image nearest that, so a bond may cross the cell's edge. An IAO charge is an atom's charge in our DFT code's intrinsic atomic orbitals. A distortion leaves out any shift of the whole sheet against the film.", "the_site_in_the_clean_stack_in_HSE06": {"atoms": [{"atom": "O167", "bonds_angstrom": ["Al 1.746", "Al 1.818", "Al 2.006"], "bond_angles_degrees": [95.6, 123.0, 135.8], "iao_charge": -0.9}]}, "band_edges_eV": {"HSE06": {"monolayer MoS₂": {"valence": 0.0, "conduction": 2.12}, "amorphous Al₂O₃": {"valence": -0.6, "conduction": 4.84}}, "HISS": {"monolayer MoS₂": {"valence": 0.0, "conduction": 2.14}, "amorphous Al₂O₃": {"valence": -1.12, "conduction": 5.39}}, "TASK": {"monolayer MoS₂": {"valence": 0.0, "conduction": 1.76}, "amorphous Al₂O₃": {"valence": -0.09, "conduction": 6.03}}, "r²SCAN": {"monolayer MoS₂": {"valence": 0.0, "conduction": 1.73}, "amorphous Al₂O₃": {"valence": -0.08, "conduction": 4.21}}}, "lowest held charges as the Fermi level rises through the gap of monolayer MoS₂": {"HSE06": ["+6", "+4", "0"], "HISS": ["+6", "+4", "0"], "TASK": ["0"], "r²SCAN": ["0"]}, "charge_transition_levels": [{"charges": "+6/+4", "eV": {"HSE06": 0.21, "HISS": 0.32, "TASK": 0.07}, "against monolayer MoS₂": {"in the gap": ["HSE06", "HISS", "TASK"]}, "in_HSE06": {"both_charges_can_be_the_lowest": true, "note": "The two charges differ in their bonds, so the distortion and any relaxation energy include that rebonding, which may have a barrier.", "from the edges of monolayer MoS₂, eV": {"over_valence": 0.21, "under_conduction": 1.91}, "from the edges of amorphous Al₂O₃, eV": {"over_valence": 0.81, "under_conduction": 4.62}}}, {"charges": "+4/0", "eV": {"HSE06": 0.27, "HISS": 0.44, "TASK": -0.18, "r²SCAN": -0.14}, "against monolayer MoS₂": {"in the gap": ["HSE06", "HISS"], "under the valence edge": ["TASK", "r²SCAN"]}, "in_HSE06": {"both_charges_can_be_the_lowest": true, "mass_weighted_distortion_angstrom_root_u": 24.7, "note": "The two charges differ in their bonds, so the distortion and any relaxation energy include that rebonding, which may have a barrier.", "from the edges of monolayer MoS₂, eV": {"over_valence": 0.27, "under_conduction": 1.85}, "from the edges of amorphous Al₂O₃, eV": {"over_valence": 0.87, "under_conduction": 4.57}}}], "charge_states": [{"charge": "+6", "formation_energy_eV": {"HSE06": 1.55, "HISS": 1.01}, "in_HSE06": {"net_spin_moment_mu_B": 0, "atoms": [{"atom": "S211", "bonds_angstrom": {"O127": 1.485, "O131": 1.502, "O159": 1.579}, "bond_angles_degrees": [101.4, 101.9, 106.7], "iao_charge": 1.75}, {"atom": "Al49", "bonds_angstrom": {"O126": 1.698, "O149": 1.773, "O119": 1.776, "O129": 1.779}, "bond_angles_degrees": [92.7, 106.2, 106.4, 111.3, 111.6, 127.4], "iao_charge": 1.37, "iao_charge_in_the_clean_stack": 1.38}, {"atom": "O199", "bonds_angstrom": {"H203": 0.966, "Al63": 1.829, "Al64": 1.833}, "bond_angles_degrees": [93.2, 126.2, 135.2], "iao_charge": -0.79, "iao_charge_in_the_clean_stack": -0.79}, {"atom": "Al50", "bonds_angstrom": {"O172": 1.729, "O186": 1.797, "O120": 1.804, "O196": 1.807}, "bond_angles_degrees": [93.7, 93.9, 98.2, 102.0, 133.1, 144.1], "iao_charge": 1.37, "iao_charge_in_the_clean_stack": 1.32}, {"atom": "O155", "bonds_angstrom": {"Al77": 1.876, "Al104": 1.918, "Al80": 1.941, "Al72": 2.068}, "bond_angles_degrees": [89.2, 94.9, 95.5, 101.1, 116.4, 160.2], "iao_charge": -0.86, "iao_charge_in_the_clean_stack": -0.89}, {"atom": "Al52", "bonds_angstrom": {"O193": 1.719, "O163": 1.734, "O183": 1.752, "O159": 1.764}, "bond_angles_degrees": [89.8, 106.1, 106.4, 111.3, 116.4, 127.0], "iao_charge": 1.35, "iao_charge_in_the_clean_stack": 1.33}, {"atom": "O127", "bonds_angstrom": {"S211": 1.485, "Al88": 1.747}, "bond_angles_degrees": [150.1], "iao_charge": -0.81, "iao_charge_in_the_clean_stack": -0.92}, {"atom": "Al56", "bonds_angstrom": {"O185": 1.733, "O165": 1.739, "O170": 1.804, "O176": 1.843}, "bond_angles_degrees": [87.3, 98.6, 108.8, 112.6, 116.0, 131.9], "iao_charge": 1.35, "iao_charge_in_the_clean_stack": 1.31}], "new_bonds_angstrom": {"Al49–O129": 1.78, "Al52–O183": 1.75, "Al54–O176": 2.19, "Al58–O141": 1.98, "Al63–O199": 1.83, "Al65–O173": 1.86, "Al71–O125": 2.04, "Al72–O155": 2.07, "Al75–O133": 1.98, "Al77–O155": 1.88, "Al80–O153": 1.93, "Al88–O152": 1.99, "Al91–O158": 1.86, "Al99–O135": 1.9, "O127–S211": 1.49, "O131–S211": 1.5, "O159–S211": 1.58}, "broken_bonds_angstrom": {"Al49–O199": 2.95, "Al50–O155": 3.75, "Al52–O127": 3.82, "Al56–O153": 2.55, "Al63–O127": 3.58, "Al65–O131": 5.11, "Al73–O190": 3.06, "Al76–O159": 3.62, "Al77–O131": 5.54, "Al80–O120": 3.19, "Al80–O126": 3.5, "Al87–O129": 2.83, "Al102–O137": 2.85, "Al103–O159": 4.14, "Al104–O173": 3.57, "Al108–O135": 2.97, "Al108–O183": 2.89}, "largest_move_of_a_host_atom_angstrom": {"within 5 Å": 4.07, "beyond": 2.16}, "included_correction_for_periodic_images_eV": 4.44, "near_atoms_angstrom": {"S211": [0.15, 0.92, -0.54], "O127": [-1.06, 0.07, -0.4], "O131": [1.3, -0.01, -0.81], "O159": [0.41, 1.33, 0.96], "Al88": [-2.3, -0.65, 0.6], "Al91": [2.56, -1.07, -0.26], "O124": [-1.49, -2.32, 0.61], "O109": [1.59, -2.41, 0.4], "Al102": [0.02, -3.09, 0.8], "S24": [-0.08, -0.89, -3.12], "Al52": [0.98, 3.0, 0.95], "O140": [-2.43, -0.43, 2.39], "O202": [3.43, 0.13, 0.86], "O193": [0.09, 3.81, -0.28], "Al70": [3.17, 1.43, 2.01], "H206": [0.09, 3.91, -1.25], "O163": [2.7, 2.93, 1.11], "Al63": [-3.38, 2.49, 0.85], "O183": [0.27, 4.07, 2.15], "Al77": [1.52, -3.02, 3.83], "O199": [-4.77, 3.49, 0.19], "Al64": [-3.87, 5.07, 0.41], "H203": [-5.73, 3.38, 0.14], "O155": [2.3, -4.34, 4.91], "O126": [5.23, 4.48, 1.08], "Al80": [3.77, -4.7, 3.69], "O185": [5.07, -0.95, 5.03], "O119": [-5.73, 3.43, 2.99], "O129": [-4.66, -5.46, 1.95], "Al72": [0.63, -4.64, 6.09], "O120": [4.67, 3.52, 5.0], "Al104": [3.25, -3.71, 6.46], "O149": [5.52, -5.03, 3.41], "Al49": [-6.31, 4.93, 2.24], "O165": [3.84, -2.24, 7.22], "Al56": [5.35, -1.68, 6.58], "Al50": [4.84, 4.43, 6.55], "O172": [4.28, 3.19, 7.63], "O176": [-5.97, -2.91, 6.54], "O186": [4.02, -5.1, 7.21], "O170": [5.67, -0.97, 8.2], "O196": [6.29, 5.34, 6.0]}}, "higher_forms_without_the_electronic_search": {"HSE06": [{"eV_higher": 0.2, "net_spin_moment_mu_B": 0, "new_bonds_angstrom": {"Al49–O129": 1.79, "Al51–O178": 1.8, "Al52–O183": 1.76, "Al58–O141": 1.92, "Al63–O199": 1.82, "Al67–O173": 1.97, "Al71–O125": 2.15, "Al72–O155": 1.84, "Al75–O133": 1.91, "Al80–O153": 2.05, "Al83–O181": 2.25, "Al88–O152": 2.0, "Al91–O158": 1.86, "Al91–O159": 2.11, "Al99–O135": 1.93, "Al108–O198": 1.74, "O109–S211": 1.53, "O127–S211": 1.5, "O159–S211": 1.63}, "broken_bonds_angstrom": {"Al49–O199": 2.93, "Al50–O155": 3.16, "Al51–O109": 3.48, "Al52–O127": 3.55, "Al56–O153": 2.67, "Al63–O127": 3.3, "Al67–O198": 2.84, "Al68–O133": 2.86, "Al68–O145": 2.66, "Al72–O198": 2.63, "Al73–O190": 2.91, "Al74–O174": 2.47, "Al76–O159": 4.05, "Al80–O120": 2.88, "Al80–O126": 3.63, "Al87–O129": 2.82, "Al99–O137": 2.91, "Al100–O112": 2.8, "Al102–O109": 3.02, "Al103–O159": 4.13, "Al104–O173": 2.35, "Al107–O128": 2.92, "Al108–O135": 3.09, "Al108–O178": 2.67, "Al108–O183": 3.18}}]}}, {"charge": "+4", "formation_energy_eV": {"HSE06": 1.97, "HISS": 1.65, "r²SCAN": 4.02}, "in_HSE06": {"net_spin_moment_mu_B": 0, "atoms": [{"atom": "S211", "bonds_angstrom": {"O127": 1.541, "O159": 1.624, "Al91": 2.437}, "bond_angles_degrees": [90.2, 101.8, 124.4], "iao_charge": 0.97}, {"atom": "Al49", "bonds_angstrom": {"O126": 1.706, "O119": 1.757, "O149": 1.762, "O129": 1.784}, "bond_angles_degrees": [91.4, 107.4, 107.7, 108.2, 111.5, 129.2], "iao_charge": 1.37, "iao_charge_in_the_clean_stack": 1.38}, {"atom": "O199", "bonds_angstrom": {"H203": 0.975, "Al63": 1.828, "Al64": 1.834}, "bond_angles_degrees": [92.4, 124.3, 136.4], "iao_charge": -0.79, "iao_charge_in_the_clean_stack": -0.79}, {"atom": "Al52", "bonds_angstrom": {"O193": 1.723, "O163": 1.745, "O159": 1.768, "O183": 1.773}, "bond_angles_degrees": [89.4, 107.3, 107.9, 111.6, 112.4, 126.1], "iao_charge": 1.34, "iao_charge_in_the_clean_stack": 1.33}, {"atom": "O127", "bonds_angstrom": {"S211": 1.541, "Al88": 1.777}, "bond_angles_degrees": [138.7], "iao_charge": -0.8, "iao_charge_in_the_clean_stack": -0.92}, {"atom": "Al56", "bonds_angstrom": {"O185": 1.726, "O165": 1.73, "O170": 1.791, "O176": 1.796}, "bond_angles_degrees": [89.5, 96.7, 106.5, 115.7, 120.3, 126.7], "iao_charge": 1.33, "iao_charge_in_the_clean_stack": 1.31}, {"atom": "O153", "bonds_angstrom": {"Al54": 1.749, "Al71": 1.772, "Al104": 2.031}, "bond_angles_degrees": [94.4, 125.6, 140.0], "iao_charge": -0.88, "iao_charge_in_the_clean_stack": -0.88}, {"atom": "Al61", "bonds_angstrom": {"O200": 1.802, "O135": 1.816, "O151": 1.858, "O184": 1.888, "O174": 1.926}, "iao_charge": 1.33, "iao_charge_in_the_clean_stack": 1.28}], "new_bonds_angstrom": {"Al49–O129": 1.78, "Al52–O183": 1.77, "Al58–O141": 1.96, "Al63–O199": 1.83, "Al75–O133": 1.91, "Al88–O152": 2.01, "Al91–O158": 2.01, "Al91–S211": 2.44, "Al99–O135": 1.91, "O127–S211": 1.54, "O159–S211": 1.62}, "broken_bonds_angstrom": {"Al49–O199": 2.8, "Al52–O127": 3.54, "Al56–O153": 2.57, "Al61–O116": 2.56, "Al63–O127": 3.55, "Al68–O133": 2.47, "Al73–O190": 2.9, "Al76–O159": 3.32, "Al80–O120": 3.01, "Al80–O126": 3.53, "Al87–O129": 2.8, "Al102–O137": 2.74, "Al103–O159": 3.86, "Al108–O135": 2.98, "Al108–O183": 2.83}, "largest_move_of_a_host_atom_angstrom": {"within 5 Å": 1.76, "beyond": 2.14}, "localised_orbitals": [{"eV": -1.64, "spin": "both", "filling": 1.0, "share_on_the_near_atoms": 0.52, "largest_shares": {"S211": 0.24, "O127": 0.09, "O159": 0.07, "S25": 0.04}}], "included_correction_for_periodic_images_eV": 1.99, "near_atoms_angstrom": {"S211": [0.26, 0.36, -0.03], "O127": [-1.23, 0.08, -0.32], "O159": [0.18, 1.16, 1.38], "Al91": [1.8, -1.25, 0.95], "Al88": [-2.6, -0.77, 0.44], "O109": [1.11, -2.75, 0.28], "Al52": [0.73, 2.77, 0.9], "S24": [0.62, -0.49, -3.01], "O124": [-1.87, -2.47, 0.4], "O131": [1.2, -1.23, 2.71], "O202": [3.08, 0.04, 1.0], "H206": [-0.63, 3.04, -1.12], "O193": [-0.29, 3.45, -0.31], "Al102": [-0.45, -3.39, 0.7], "O140": [-2.74, -0.57, 2.24], "O163": [2.47, 2.75, 0.89], "Al70": [3.02, 1.45, 1.98], "O183": [0.08, 3.93, 2.08], "Al63": [-3.75, 2.35, 0.74], "O199": [-5.12, 3.37, 0.1], "Al71": [4.03, -1.94, 4.31], "Al64": [-4.18, 4.93, 0.32], "O184": [-2.28, -4.36, 4.33], "O126": [5.05, 4.23, 0.89], "O135": [-3.25, 4.52, 3.95], "H203": [-6.1, 3.32, 0.1], "O151": [-1.35, 3.56, 6.03], "O185": [5.07, -0.91, 5.26], "O119": [-5.95, 3.3, 2.92], "O129": [-4.88, 5.36, 1.9], "O153": [4.7, -3.47, 4.91], "Al61": [-2.24, 5.05, 5.36], "Al104": [3.23, -3.74, 6.29], "Al49": [6.15, 4.74, 2.09], "O149": [5.28, -5.19, 3.19], "O174": [-1.29, -4.71, 6.5], "O165": [3.78, -2.31, 7.27], "Al56": [5.33, -1.77, 6.73], "Al54": [6.06, -4.53, 4.66], "O200": [-3.54, 4.96, 6.6], "O176": [-5.95, -2.89, 6.74], "O170": [5.62, -1.06, 8.35]}}}, {"charge": "0", "formation_energy_eV": {"HSE06": 3.04, "HISS": 3.41, "r²SCAN": 3.45}, "in_HSE06": {"net_spin_moment_mu_B": 0, "atoms": [{"atom": "S211", "bonds_angstrom": {"Al91": 2.195, "Al52": 2.195, "Al88": 2.467}, "bond_angles_degrees": [75.4, 108.2, 118.5], "iao_charge": -0.42}, {"atom": "Al52", "bonds_angstrom": {"O159": 1.761, "O193": 1.775, "O127": 1.789, "S211": 2.195}, "bond_angles_degrees": [85.2, 99.2, 108.4, 115.0, 119.4, 120.5], "iao_charge": 1.18, "iao_charge_in_the_clean_stack": 1.33}, {"atom": "O163", "bonds_angstrom": {"Al70": 1.714, "Al97": 1.72}, "bond_angles_degrees": [116.5], "iao_charge": -0.95, "iao_charge_in_the_clean_stack": -0.89}, {"atom": "Al108", "bonds_angstrom": {"O178": 1.733, "O183": 1.771, "O184": 1.815, "O137": 1.873, "O116": 1.921}, "iao_charge": 1.3, "iao_charge_in_the_clean_stack": 1.26}, {"atom": "O135", "bonds_angstrom": {"Al87": 1.779, "Al61": 1.788, "Al99": 2.046}, "bond_angles_degrees": [97.9, 104.0, 142.6], "iao_charge": -0.91, "iao_charge_in_the_clean_stack": -0.92}], "new_bonds_angstrom": {"Al49–O129": 2.02, "Al52–S211": 2.2, "Al58–O141": 2.13, "Al88–S211": 2.47, "Al91–S211": 2.2, "Al99–O135": 2.05}, "broken_bonds_angstrom": {"Al52–O163": 3.18, "Al108–O135": 2.48}, "largest_move_of_a_host_atom_angstrom": {"within 5 Å": 0.71, "beyond": 0.53}, "included_correction_for_periodic_images_eV": 0.0, "near_atoms_angstrom": {"S211": [0.0, 0.0, 0.0], "Al91": [1.37, -1.23, 1.19], "Al52": [-0.77, 1.86, 0.88], "Al88": [-2.31, -0.54, 0.68], "O127": [-2.37, 1.27, 0.34], "O124": [-1.83, -2.33, 0.51], "O109": [1.14, -2.83, 0.5], "O202": [2.97, -0.49, 1.05], "S24": [1.06, -0.55, -2.96], "O131": [0.94, -1.41, 2.91], "O163": [2.35, 2.39, 0.57], "H206": [-0.72, 3.2, -1.01], "O193": [-0.69, 3.36, -0.06], "O159": [-0.81, 2.07, 2.63], "Al70": [2.84, 1.18, 1.69], "Al102": [-0.52, -3.45, 0.82], "O140": [-2.68, -0.34, 2.42], "O178": [-0.16, -3.76, 2.51], "Al97": [2.53, 4.02, 1.08], "O183": [-0.63, 4.51, 2.14], "O137": [-2.44, -4.85, 1.71], "Al108": [-1.16, -5.06, 3.06], "O184": [-2.27, -4.28, 4.27], "Al87": [-4.5, 3.65, 3.3], "Al99": [-3.75, -4.55, 3.16], "O135": [-3.11, 4.62, 3.85], "O116": [-0.28, 5.07, 4.54], "Al61": [-2.15, 5.03, 5.31]}}, "change of HSE06's formation energy in a cell of twice the area, eV": -0.04}], "to_add_to_HSE06's_formation_energies_eV": {"with S from monolayer MoS₂ that is in equilibrium with the element Mo": 1.45, "with O from amorphous Al₂O₃ that is in equilibrium with the element Al": -5.04}, "charges_tried_and_not_held": {"HSE06": {"+5": "a hole lay in the stack's own filled states, wholly or in part"}, "r²SCAN": {"+6": "a hole lay in the stack's own filled states, wholly or in part", "+5": "a hole lay in the stack's own filled states, wholly or in part", "+2": "a hole lay in the stack's own filled states, wholly or in part", "+1": "a hole lay in the stack's own filled states, wholly or in part"}}, "agreement_of_the_functionals": {"formation_energies_of_one_sign": "3 of 3"}, "run_times": ["r²SCAN relaxation in our DFT code (210 atoms): 71 s on 16 vCPUs (AMD EPYC).", "search of the defect's forms with the learned potential PET-MAD, 2 runs (210 atoms): 153 to 251 s each on 16 vCPUs (AMD EPYC, Intel Xeon).", "r²SCAN single point with a search for lower states in our DFT code (210 atoms): 210 s on 16 vCPUs (AMD EPYC).", "r²SCAN rough single points on the proposed forms in our DFT code, 4 runs (210 atoms): 46 to 110 s each on 16 vCPUs (AMD EPYC 9755, Intel Xeon 6975P-C).", "r²SCAN relaxation in our DFT code, 16 runs (210 atoms): 14 to 45 s each on one H100.", "relaxations with a learned potential, and not DFT, 2 runs (210 atoms): 4 to 14 s each on one shared H100.", "r²SCAN single point with a search for lower states in our DFT code, 2 runs (210 atoms): 18 to 26 s each on one H100.", "HSE06 relaxation in our DFT code (210 atoms): 489 s on 16 vCPUs (AMD EPYC).", "HSE06 single point with a search for lower states in our DFT code (210 atoms): 40 s on one H200.", "HSE06 relaxation in our DFT code, 8 runs (210 to 420 atoms): 18 to 79 s each on one H100.", "HSE06 single point with a search for lower states in our DFT code, 4 runs (210 atoms): 35 to 44 s each on one H100.", "HISS single point with a search for lower states in our DFT code, 3 runs (210 atoms): 57 to 73 s each on one H100.", "HISS single point with a search for lower states in our DFT code (210 atoms): 93 s on one H200.", "TASK single point with a search for lower states in our DFT code, 3 runs (210 atoms): 19 to 20 s each on one H100.", "TASK single point with a search for lower states in our DFT code (210 atoms): 315 s on 16 vCPUs (AMD EPYC).", "HSE06 relaxation in our DFT code (420 atoms): 94 s on one H200."]}